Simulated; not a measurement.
{"formula": "SrY2O4", "space_group": "Fd-3m", "property": "point defect", "of": {"defect": "Zr on Y's site"}, "method": {"name": "r²SCAN supercell at one k-point, searched from several starting structures in PBEsol, corrected for its size, and set against HSE06's band edges", "program": "VASP 6.6.1, with our DFT code for the band edges and the permittivity, and pydefect 0.10.1 for the correction"}, "notes": ["Charges from +1 to −1 were calculated, in a supercell of 56 atoms whose images lie 9.8 Å apart. There, at one mean-value k-point, away from Γ, VASP relaxed nine defect structures with PBEsol, and then, with r²SCAN, the best at each charge that the defect held. A relaxation stops, often at its first step in the second functional, once it is predicted to gain under 4 meV more in the first or 8 meV in the second, and that gain is counted. One that runs out of steps may have up to 50 meV left. The size correction (after Kumagai and Oba) uses a static permittivity of 13.0.", "The remaining notes are on the crystal's structure and ground state.", "The gap in r²SCAN is typically 20 to 30% too narrow, by our tests."], "caution": "Some of these results are doubtful; see the notes after them.", "structure": {"origin_choice": 2, "cell": {"a": 9.78}, "sites": [["Sr", "8a", 0.125, 0.125, 0.125], ["Y", "16d", 0.5, 0.5, 0.5], ["O", "32e", 0.2669, 0.2669, 0.2669]], "relaxed_in": "r²SCAN", "starting_structure": "a calculated one from the Open Quantum Materials Database"}, "values": {"host_band_gap_eV": 5.28, "stable_charges": [1, 0], "further_charges_may_be_stable": true, "transition_levels": [{"charges": "+1/0", "above_valence_band_eV": 4.73, "below_conduction_band_eV": 0.54, "kind": "electron localised at the defect"}], "formation_energy_with_fermi_level_at_valence_band_top_eV": {"+1": -3.93, "0": 0.81}, "formation_energy_with_fermi_level_in_mid_gap_eV": -1.29, "growth_for_these_energies": {"favours_the_defect": "most", "chemical_potentials_from_elements_at_0_K_eV": {"Zr": -0.11, "Y": -0.75}, "in_equilibrium_with": ["the phases into which the crystal would decompose, in its place", "elemental Sr", "solid SrO from the Materials Project", "solid Y₂O₃ from the Materials Project", "solid SrZrO₃ from the Materials Project"]}, "unpaired_electrons": {"+1": 0, "0": 1}, "capture_of_a_carrier": {"charge_before": 0, "captures": "hole", "zero_phonon_line_eV": 4.73, "relaxation_energy_eV": 1.08, "mean_phonon_energy_meV": 62, "huang_rhys_factor": 17.3, "classical_barrier_to_nonradiative_capture_eV": 3.1, "emission_peak_if_radiative_eV": 3.66, "emission_width_at_300_K_eV": 0.67}}, "ground_state": {"method": "r²SCAN", "program": "our DFT code", "energy_above_hull_meV_per_atom": 26, "magnetic_order": "none"}, "notes_on_the_results": {"notes": ["Aligned by the mean electrostatic potential, HSE06's valence-band top lies 0.72 eV below r²SCAN's, and its conduction-band bottom 0.19 eV above r²SCAN's, whose gap is 4.36 eV with the supercell's settings. Unless it is said below, a deep level stays put while those edges move, so its depth changes by that edge's shift.", "At the level (+1/0) the electron is localised on a single Zr (one with 6 O neighbours). Its energy is taken from the orbital that it fills, in the distorted cell with that orbital empty, since r²SCAN would spread it out, and moves with the conduction-band bottom from r²SCAN to HSE06. It isn't known whether the defect can turn negative, since no starting structure put a second electron into the first one's distortion.", "At a charge of +1, it has 6 O at 2.14 Å, where Y had 6 O at 2.29 Å. At a charge of 0 the defect has the localised electron. 71% of its orbital is on one Zr. The Zr's 6 bonds to O, of 2.14 Å, lengthen by between 0.02 and 0.13 Å.", "These energies put the crystal 16 meV per atom above its competing phases of other formulas, which is within the functional's error, so it is taken as level with them, which narrows the chemical potentials' range or fixes them.", "At a charge of 0 the defect can capture a hole from the valence-band top, which frees 4.73 eV. The atoms then move, by 1.3 amu^½ Å in mass-weighted distance, and give 1.08 eV to phonons, so the emission peaks at 3.66 eV. Of that relaxation, 0.41 eV is the correction for the cell's size, mostly for the ions' polarisation beyond it. The motion and its forces are only those within the cell. By the forces that set off that motion, the phonons' mean energy is 62 meV, and so the Huang–Rhys factor is 17. That makes the band 0.61 eV wide at half its height in the cold, and 0.67 eV at 300 K. The two states' parabolas cross 3.1 eV up, which is the classical barrier to capture without light. Any error in HSE06's gap passes into these energies. Stiff modes rule the phonons' mean energy, so the Huang–Rhys factor is a lower bound. This isn't the light of a transition within Zr's own d or f shells, which wasn't calculated. The hole is taken from its band's edge, though by this method it first traps itself in this crystal, by 0.41 eV, which would lower the zero-phonon line by as much. In our tests in GaN, this method's emission peaks were 0.15 to 0.9 eV too low.", "Where Zr has a partly filled d or f shell, its levels are less sure, since r²SCAN misplaces such a shell. At a charge of −1 the extra electrons spread widely from each of the search's usual starting structures that settled in PBEsol, whose conduction band lies too low. So three distorted starting structures were relaxed again at a k-point where that band lies 0.78 eV higher. None gave a settled structure with those electrons localised in the gap. A DX centre isn't ruled out.", "O₂ is taken as no richer than at 1000 K and 1 bar, and all else is at 0 K. With the Fermi level less than 3.93 eV above the valence-band top its energy is below zero, so it would form until it had pushed the Fermi level back.", "Only the nearest neighbours are listed, so longer bonds may be left out. HSE06 often makes so wide a gap too narrow, by a few tenths of an eV or, in the widest, by over 2 eV, so levels may lie further from one edge or both than is given, and one just inside the true gap may be missed. The edges' error also passes into the formation energies of charged states, and of those with a shallow or localised carrier.", "The remaining notes are on the crystal's structure and ground state.", "The crystal lies 26 meV per atom above another structure of this formula, a measured one (COD 2002282) in space group Pnma."], "on_the_method": {"known_error": "Twenty donors' levels were 0.15 eV from measured ones on average, but the seven deeper than 0.1 eV were 0.4 off and the worst 1.4; formation energies were 0.5 eV off for Schottky and Frenkel pairs, nearly all in halides, and a like calculation of neutral oxygen vacancies was 0.8 eV off."}}, "run_times": {"this_property": ["Our DFT code, r²SCAN single point (14 atoms, 4×4×4 k-mesh): 7 s on 4 vCPUs (AMD EPYC).", "Our DFT code, HSE06 single point with band energies (14 atoms, 3×3×3 k-mesh, bands at 1 k-point): 18 s on 16 vCPUs (AMD EPYC).", "Our DFT code, r²SCAN single point with band energies (14 atoms, 5×5×5 k-mesh, bands at 4 k-points): 9 s on 4 vCPUs (AMD EPYC).", "Our DFT code, r²SCAN DFPT Γ-point phonons, permittivity and Born charges with their ground state (14 atoms, 4×4×4 k-mesh, further k-points of its own for the field's response): 29 s on 16 vCPUs (AMD EPYC).", "pydefect, finite-size charge corrections, 12 runs: 2 to 3 s each on 4 vCPUs, summing to 25 s.", "Its runs, timed or not, include those on the perfect crystal, and any on an element, but not those behind its hull of competing phases."]}}